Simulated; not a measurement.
{"formula": "Rb6H2ICl3", "space_group": "C2/m", "property": "effective masses", "method": {"name": "r²SCAN+rVV10 without spin–orbit coupling or phonons, as the bare bands' conductivity masses, averaged over each edge's carriers at 300 K", "program": "The DFT code and BoltzTraP2 26.3.1", "known_error": "We have no test on bands as narrow as its holes', whose masses depend strongly on the functional, and whose real carriers often hop as small polarons, while in our tests the electrons' masses of 12 semiconductors were 8% off HSE06's."}, "notes": ["A carrier's mass is the harmonic mean over directions.", "The distance to the next band is the least at one k-point, among the states within 0.1 eV of the edge.", "Values are capped at 50 mₑ. A heavier mass is only rough, and the interpolation's noise can make it far too light.", "Coordinates of k are in the reciprocal axes of the conventional cell.", "The remaining notes are on the crystal's structure and ground state.", "The gap in r²SCAN+rVV10 is typically 20 to 30% too narrow, by our tests."], "structure": {"cell": {"a": 20.168, "b": 4.656, "c": 9.337, "beta": 103.39}, "sites": [["Rb", "4i", 0.1712, 0, 0.5752], ["Rb", "4i", 0.1763, 0, 0.099], ["Rb", "4i", 0.491, 0, 0.7221], ["H", "4i", 0.3273, 0, 0.6566], ["I", "2a", 0, 0, 0], ["Cl", "2c", 0, 0, 0.5], ["Cl", "4i", 0.3385, 0, 0.172]], "relaxed_in": "r²SCAN+rVV10", "starting_structure": "a calculated one from the Alexandria database"}, "values": {"electron_mass_mₑ": 0.87, "electron_masses_by_direction_mₑ": {"along b": 0.65, "at 3° from the normal to the ab plane": 0.75, "at 3° from a": 1.7}, "electron_density_of_states_mass_mₑ": 0.91, "effective_density_of_conduction_states_at_300_K_per_cm3": 2.2e+19, "conduction_bottom_at": "zone-boundary point k = (1, 0, −0.5)", "distance_to_the_next_conduction_band_eV": 0.42, "hole_mass_mₑ": 13, "hole_masses_by_direction_mₑ": {"along b": 4.5, "at 22° from [101]": "over 50", "at 19° from [10−1]": "over 50"}, "hole_density_of_states_mass_mₑ": 17, "effective_density_of_valence_states_at_300_K_per_cm3": 1.7e+21, "valence_top_at": "near k = (0.95, 0.39, 0.05)", "distance_to_the_next_valence_band_eV": 0.0}, "ground_state": {"method": "r²SCAN+rVV10", "program": "dft", "energy_above_hull_meV_per_atom": 45, "magnetic_order": "none"}, "notes_on_the_results": {"notes": ["The valence band comes within 0.02 eV of its top at a point near k = (0, 0.42, 0.5) too.", "Holes, whose edge lies at a point near k = (0.95, 0.39, 0.05): 4.48 mₑ along b, 76 at 22° from [101] and 530 at 19° from [10−1], with a harmonic mean of 12.6. Their band comes within 0.02 eV of that edge at a point near k = (0, 0.42, 0.5). Their density-of-states mass, with all bands and valleys, is 16.6 mₑ. At the edge's own wavevector, the next band lies 0.10 eV lower. Among the states within 0.1 eV of the edge, that vertical distance falls to zero."]}, "run_times": {"this_property": ["r²SCAN+rVV10 single point with band energies, 5 runs (12 atoms, 24 k-points): from 6 s (bands at 40 k-points) to 22 s (bands at 320 k-points) on 16 vCPUs, summing to 73 s.", "r²SCAN+rVV10 single point with band energies (12 atoms, 24 k-points, bands at 1 k-point): 11 s on 4 vCPUs (Intel Xeon).", "BoltzTraP2, band interpolation and Boltzmann transport (12 atoms, 4 bands, 527 irreducible k-points): 4 s on 4 vCPUs (AMD EPYC).", "Together these used 20 vCPU-minutes."]}}